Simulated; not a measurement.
{"formula": "Fr2KGa3F12", "space_group": "R-3m", "property": "electric field gradients and quadrupole couplings", "method": {"name": "r²SCAN", "program": "dft", "known_error": "In our tests on 74 crystals, 83 quadrupole couplings of various elements lay typically 10% from the measured ones, and within 25% four times in five, though small ones can be far off."}, "notes": ["The gradients are for atoms at rest. Vzz is the tensor's principal value of largest size. A coupling is the size of eQVzz/h, for the isotope's tabulated quadrupole moment Q (Stone, IAEA, INDC(NDS)-0833, 2021). A site's number counts its element's sites in the structure's order.", "We haven't compared a gradient at Fr with measurement, so the known error doesn't cover it.", "The values leave out spin–orbit coupling.", "The remaining notes are on the crystal's structure and ground state.", "Nearly all the compounds of Fr from which the hull is built are copies of like elements' compounds, so a missing competing phase is likelier than usual.", "The gap of a halide in r²SCAN is typically 25 to 35% too narrow, by our tests."], "structure": {"cell": {"a": 7.4, "c": 18.91}, "sites": [["Fr", "6c", 0, 0, 0.3848], ["K", "3a", 0, 0, 0], ["Ga", "9d", 0.5, 0, 0.5], ["F", "18h", 0.1262, 0.8738, 0.1596], ["F", "18h", 0.156, 0.844, 0.737]], "relaxed_in": "r²SCAN", "starting_structure": "a guess, made by putting other elements into another crystal's structure, with its cell estimated from like compounds, by learned potentials and a fit to DFT's volumes"}, "values": {"sites": {"Fr": {"Vzz_1e21_V_per_m2": -9.82, "asymmetry": 0.0}, "K": {"Vzz_1e21_V_per_m2": 1.36, "asymmetry": 0.0, "isotope": "39K", "quadrupole_coupling_size_MHz": 1.98, "highest_NQR_line_MHz": 0.989}, "Ga": {"Vzz_1e21_V_per_m2": -9.29, "asymmetry": 0.02, "Vzz_axis": "along c (towards a neighbouring F)", "isotope": "69Ga", "quadrupole_coupling_size_MHz": 38.4, "highest_NQR_line_MHz": 19.2}, "F1": {"Vzz_1e21_V_per_m2": 12.1, "asymmetry": 0.32}, "F2": {"Vzz_1e21_V_per_m2": 10.7, "asymmetry": 0.03}}}, "ground_state": {"method": "r²SCAN", "program": "dft", "energy_above_hull_meV_per_atom": 0, "magnetic_order": "none"}, "notes_on_the_results": {"notes": ["Among the atoms of Ga, Vzz lies along 3 different directions.", "By Löwdin's projections, Ga's p orbital along the axis of Vzz holds 0.38 electrons, and the two across it 0.37 each on average. These counts move charge from anions to cations, so they compare only between sites with like neighbours, and to about 0.03 electron. In our tests an imbalance of under 0.2 electron followed the gradient poorly."]}, "run_times": {"this_property": ["r²SCAN single point with electric field gradients (18 atoms, 5×5×5 k-mesh): 20 s on 4 vCPUs (Intel Xeon).", "r²SCAN single point (18 atoms, 5×5×5 k-mesh): 45 s on 4 vCPUs (Intel Xeon).", "Together these used 4.3 vCPU-minutes."]}}